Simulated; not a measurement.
{"formula": "Cu6Fe2SnS8", "space_group": "P-4m2", "property": "relaxed structure and formation energy", "method": {"name": "r²SCAN", "program": "dft", "known_error": "On compounds other than oxides and halides in our tests, it missed measured formation enthalpies by 0.06 eV per atom and volumes by 1.6% on average. Its competing phases and elements may have used any of our builds. Put on one zero, their energies agreed within 0.13 meV per atom in nine of ten, but about one magnetic run in fifty ended in another state."}, "notes": ["A learned potential took the relaxation's first steps, and DFT finished it. No distortion of lower symmetry was looked for, except any that an order of spins or orbitals brings, so the crystal may be unstable against one.", "The values with spin–orbit coupling rest on a further run, with no atom moved and the spins started along c. All the others leave it out.", "The hull is built from a list of measured and predicted phases of these elements, in the same method. Most of those were relaxed by a learned potential and then loosely by DFT, which in a few left the potential's cell as it was.", "In our tests the cohesive energies of 22 transition metals missed by 0.4 eV per atom on average, and a compound carries its elements' errors in proportion.", "A label such as Cu1 counts that element's sites, in the structure's order.", "Our list of phases has no other structure of this formula, so none was compared.", "r²SCAN can choose the wrong magnetic order, or give one to a crystal that really has none."], "caution": "Some of these results are doubtful; see the notes after them.", "values": {"formation_energy_eV_per_atom": -0.449, "energy_above_hull_meV_per_atom": 9, "cohesive_energy_eV_per_atom": 3.95, "band_gap_eV": 0.27, "gap_is_direct": false, "least_direct_gap_eV": 0.48, "density_g_per_cm3": 4.73, "volume_Å3_per_atom": 17.93, "magnetic_order": "ferrimagnetic", "kind_of_order_is_decided_in_this_method": true, "net_moment_μB_per_formula_unit": 0.0, "formation_energy_with_spin_orbit_eV_per_atom": -0.448, "band_gap_with_spin_orbit_eV": 0.27, "dimensions_of_bonding": 3, "is_polar": false, "nearest_neighbours_Å": {"Cu–S": 2.26, "Fe–S": 2.27, "Sn–S": 2.43}, "neighbours": {"Cu1": "4 S (2 at 2.26 and 2 at 2.34 Å) [CuS₄ tetrahedron, angles 104 to 112°]", "Cu2": "4 S (2 at 2.28 and 2 at 2.33 Å) and 1 Fe at 2.69 Å [CuS₄ tetrahedron, angles 107 to 114°]", "Fe1": "4 S at 2.27 Å, 2 Fe at 2.67 Å and 4 Cu at 2.69 Å [FeS₄ tetrahedron]", "Fe2": "4 S at 2.27 Å and 2 Fe at 2.67 Å [FeS₄ tetrahedron]", "Sn": "4 S at 2.43 Å [SnS₄ tetrahedron]", "S1": "2 Fe at 2.27 Å and 3 Cu (2 at 2.33 and 1 at 2.34 Å)", "S2": "3 Cu (1 at 2.26 and 2 at 2.28 Å) and 1 Sn at 2.43 Å"}, "shortest_distances_of_other_pairs_Å": {"Cu–Cu": 3.76, "Cu–Sn": 3.77}, "lowest_mixture_of_other_formulas": [{"formula": "CuFeS2", "space_group": "I-42d", "share_of_atoms": 0.471, "formation_energy_eV_per_atom": -0.539, "structure_is_from": "the Materials Project"}, {"formula": "Cu3SnS4", "space_group": "I-42m", "share_of_atoms": 0.471, "formation_energy_eV_per_atom": -0.435, "structure_is_from": "Alexandria"}, {"formula": "Cu", "share_of_atoms": 0.059}], "energy_above_that_mixture_meV_per_atom": 9}, "measured": ["Measured at an unlisted temperature: a = 7.603 Å and c = 5.358 Å (Szymański, The Canadian Mineralogist 14, 529, 1976; COD 9004107). The relaxed volume is 1.6% smaller. In the measured cell, the relaxed fractional coordinates put every atom within 0.03 Å of its measured place.", "Measured: density 4.65 g/cm³ (mawsonite, X-ray density, X-ray diffraction).", "Measured: density 4.65 g/cm³ (mawsonite, calculated from X-ray cell).", "Measured: density 4.66 g/cm³ (mawsonite).", "Measured: volume 18.22 Å³/atom (diffraction)."], "structure": {"cell": {"a": 7.555, "c": 5.341}, "sites": [["Cu", "2g", 0, 0.5, 0.5035], ["Cu", "4h", 0.2515, 0.2515, 0], ["Fe", "1a", 0, 0, 0], ["Fe", "1d", 0, 0, 0.5], ["Sn", "1c", 0.5, 0.5, 0.5], ["S", "4j", 0.2427, 0, 0.251], ["S", "4k", 0.2358, 0.5, 0.242]], "relaxed_in": "r²SCAN", "before_relaxation": {"source": "a measured one from the Crystallography Open Database", "space_group": "P-4m2", "cell": {"a": 7.603, "c": 5.358}, "sites": [["Cu", "2g", 0, 0.5, 0.4998], ["Cu", "4h", 0.2537, 0.2537, 0], ["Fe", "1a", 0, 0, 0], ["Fe", "1d", 0, 0, 0.5], ["Sn", "1c", 0.5, 0.5, 0.5], ["S", "4j", 0.2403, 0, 0.251], ["S", "4k", 0.2385, 0.5, 0.2462]]}}, "notes_on_the_results": {"notes": ["Through its 4 S, Cu1 shares corners with 8 Cu (Cu–S–Cu 107 to 113°), 4 Fe and 2 Sn. Through its 4 S, Cu2 shares an edge with 1 Fe, and corners with 8 Cu (Cu–S–Cu 107 to 113°), 2 Fe and 2 Sn. Through its 4 S, Fe1 shares edges with 4 Cu and 2 Fe, and corners with 4 Cu. Through its 4 S, Fe2 shares edges with 2 Fe, and corners with 12 Cu. Through its 4 S, Sn shares corners with 12 Cu.", "The formation energy is relative to fcc Cu, ferromagnetic bcc Fe, grey Sn and orthorhombic S₈.", "The relaxed crystal is itself among the listed phases, one from the Materials Project, and the Materials Project or the COD lists a sample in its space group.", "The band gap runs from the top of the valence bands at X in the spin of the negative moments to the bottom of the conduction bands at Γ in the other. The least direct gap within one spin lies at a point near k = (0.13, 0, 0). Here k is in the reciprocal axes of the conventional cell.", "Calculated moments can open a gap as narrow as this crystal's in one that is really a metal, as r²SCAN's do in TaSe₂, though a real gap may also be wider."]}, "run_times": {"relaxation_and_ground_state": ["r²SCAN single point, 8 runs (17 atoms): from 27 s (144 k-points, light settings) to 52 s (128 k-points, spin-polarised) on 4 vCPUs (AMD EPYC), summing to 5.0 min.", "r²SCAN single point, 16 runs (spin-polarised): from 15 s (17 atoms, 144 k-points, light settings) to 97 s (68 atoms, 36 k-points, light settings) on 16 vCPUs (AMD EPYC), summing to 12 min.", "r²SCAN relaxation, 3 runs (spin-polarised): from 22 s (17 atoms, 72 k-points, 5 steps) to 80 s (34 atoms, 32 k-points, 5 steps) on 16 vCPUs (AMD EPYC), summing to 2.4 min.", "r²SCAN single point with band energies, 4 runs (17 atoms, spin-polarised): from 18 s (48 k-points, bands at 18 k-points) to 41 s (128 k-points, bands at 66 k-points) on 16 vCPUs (AMD EPYC), summing to 1.9 min.", "r²SCAN+SOC single point with band energies (17 atoms, 48 k-points, bands at 18 k-points): 1.8 min on 16 vCPUs (AMD EPYC).", "Together these used 5.1 vCPU-hours."]}}